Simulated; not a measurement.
{"formula": "Ca6Zn5Ga", "space_group": "Cmmm", "property": "optical response and colour of a metal", "method": {"name": "r²SCAN", "program": "dft", "known_error": "In our tests on 21 metals, its reflectance near 633 nm missed the measured one by 4 percentage points in the median, but by 19 to 28 in copper, TiN and AuAl₂, and in an earlier test by 38 in VN."}, "notes": ["The spectrum is that of independent particles, without local fields or spin–orbit coupling. The free electrons' damping isn't calculated, but taken as 0.1 eV. The transitions between bands are smeared by 0.1 eV, and their lifetimes, which would smooth peaks and dips, are left out.", "A reflectance is a flat surface's at normal incidence, and the colour is that of its mirror reflection in daylight. They and ε are means over polarisations. The film is free-standing and has that mean ε, and the sunlight is AM1.5G. The sphere is far smaller than the wavelength, and a value for a range is a mean over photon energy. The dip is the lowest clear local minimum from 390 to 750 nm, and its place is only rough.", "The lowest plasmon is taken as the first energy at which ε₁ rises through zero with an ε₂ under 2, or under 5 if that zero is sharp. The strongest peak of energy loss can lie far higher. Over 8 eV ε₁ often grazes zero, so the plasmon can be many eV wide, and another zero could have counted. Its energy hasn't been tested against measurement."], "values": {"unscreened_plasma_energy_of_free_electrons_eV": 4.95, "least_unscreened_plasma_energy_over_polarisations_eV": 4.83, "polarisation_of_plasmon_and_onset": "none, as they are those of the mean ε", "lowest_plasmon_eV": 11.65, "interband_onset_eV": null, "reflectance_percent": {"450 nm": 59, "550 nm": 55, "633 nm": 49, "650 nm": 51}, "permittivity_at_633_nm": {"ε1": -3.0, "ε2": 8.8}, "dip_in_reflectance": {"wavelength_nm": 610, "reflectance_percent": 48}, "interband_ε2": {"0.5 eV": 66, "0.75 eV": 22, "1 eV": 11, "1.25 eV": 7.1, "1.5 eV": 5.6, "2 eV": 9.1, "3 eV": 5.8, "5 eV": 4.9}, "plasmonic_quality_−ε1/ε2_at_633_nm": 0.34, "colour_CIELAB": {"L*": 78, "a*": -4, "b*": -5, "C*": 6}, "sunlight_absorbed_by_an_opaque_piece_percent": 30, "daylight_through_a_10_nm_film_percent": 36, "width_of_hyperbolic_range_eV": 0.0, "absorption_of_a_small_sphere_in_water_um2_per_um3": {"400 to 700 nm": 30, "700 to 1350 nm": 6.9}, "mean_interband_ε2_from_800_to_2500_nm": 17}, "structure": {"cell": {"a": 5.146, "b": 15.47, "c": 7.348}, "sites": [["Ca", "4k", 0, 0, 0.2498], ["Ca", "8n", 0, 0.3337, 0.2497], ["Zn", "2b", 0.5, 0, 0], ["Zn", "4i", 0, 0.1673, 0], ["Zn", "4j", 0, 0.1653, 0.5], ["Ga", "2c", 0.5, 0, 0.5]], "relaxed_in": "r²SCAN", "starting_structure": "a calculated one from the Alexandria database"}, "ground_state": {"method": "r²SCAN", "program": "dft", "energy_above_hull_meV_per_atom": 32, "magnetic_order": "none"}, "notes_on_the_results": {"notes": ["The free electrons' plasma energy is 4.95 eV (4.8 along a, 4.9 along b and 5.1 along c). With the transitions between bands, the lowest plasmon lies at 11.65 eV, where the mean ε₁ rises through zero and ε₂, with the free electrons' part, is 0.28.", "Up to 8 eV, the mean ε₂ of the transitions between bands has local peaks of 12 at 2.2 eV and 3.0 at 7.6 eV. It is already over 1 at 0.3 eV, the lowest energy that is looked at, so no onset is given. A clear window, in which it stays under 1 just above the plasmon, is looked for only where the plasmon lies under 5 eV.", "At 633 nm, depending on the polarisation, it reflects 48% along a, 48% along b and 50% along c, a contrast of 2 points.", "Between 0.5 and 5 eV, a small sphere of it in water absorbs with its most prominent peak at 1.86 eV, where its cross-section for each volume is 25 μm² per μm³ and ε is −4.7 + 7.2i for the polarisation that absorbs most. By 5 eV that cross-section has risen further, to 105. The sphere's plasmon needs ε₁ near −3.5 and a small ε₂."]}, "run_times": {"this_property": ["r²SCAN single point with independent-particle optics (12 atoms, 192 k-points, 96-point k-mesh for the optics, 180 bands, k·p interpolation between the k-points): 2.6 min on 4 vCPUs (AMD EPYC)."]}}